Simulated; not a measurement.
{"formula": "Mn14FeCo", "space_group": "P4/mmm", "property": "orbital make-up of the electronic states", "method": {"name": "r²SCAN, with Löwdin's projections of the states", "program": "our DFT code", "known_error": "In our tests on 61 crystals, our DFT code and VASP agreed within 0.05 eV on a centre and 1 point on a share nine times in ten, but another choice of orbitals often changes a share by 10 to 60% of itself, and typically moves a centre by 0.1 eV, or by 0.3 for an early metal's d and 0.7 for a metal's p."}, "notes": ["Our DFT code projects the states on free atoms' orbitals, made orthogonal by Löwdin's method, and our own script averages over energy, so counts and shares are approximate.", "A shell's centre is the mean energy of the middle 80% of its filled states, over all its element's atoms, and its marks are the means around their 10% and 90% points. Its count includes its share of the bonds, so a formally empty shell has one too.", "Energies are from the Fermi level, and states are counted down to −12 eV. A shell may have gaps between its marks, so its centre is a mean and needn't be a level. Weight in a distant band can pull a mark far out, and the centre too.", "Densities of states are of both spins, and are converged to about 5%, except beside narrow peaks and in dips. Those at the Fermi level are averaged over about 0.1 eV, so beside a steep edge they take in its tail.", "The rest of the states lies in shells that aren't named, such as most elements' outer s, or in no orbital, as between the atoms. Most metals' empty p shells aren't projected on, so their neighbours' counts and shares take in part of that weight.", "The remaining notes are on the crystal's structure and ground state.", "r²SCAN puts the magnetic metals Cr, Fe and Co too low in energy beside many of their compounds, so one that has been made can seem unstable, most of all where that element is among its competing phases.", "A non-collinear magnetic order, of which none was calculated, may be lower.", "r²SCAN can give a metal moments that are too large, or that the real one lacks, and can choose the wrong order.", "r²SCAN's large moments on Mn made several metals' volumes over 5% too large in our tests."], "caution": "The crystal's structure or ground state is in some doubt; see the notes after the results.", "structure": {"cell": {"a": 5.495, "c": 7.287}, "sites": [["Mn", "1a", 0, 0, 0], ["Mn", "1c", 0.5, 0.5, 0], ["Mn", "2e", 0, 0.5, 0.5], ["Mn", "2f", 0, 0.5, 0], ["Mn", "8r", 0.2505, 0.2505, 0.259], ["Fe", "1b", 0, 0, 0.5], ["Co", "1d", 0.5, 0.5, 0.5]], "relaxed_in": "r²SCAN", "starting_structure": "a calculated one from the Alexandria database"}, "values": {"filled_shells": {"Mn 3d": {"electrons_per_atom": 5.6, "centre_eV": -3.24, "lower_mark_eV": -4.6, "upper_mark_eV": -1.2}, "Fe 3d": {"electrons_per_atom": 6.8, "centre_eV": -2.4, "lower_mark_eV": -4.4, "upper_mark_eV": -0.7}, "Co 3d": {"electrons_per_atom": 7.9, "centre_eV": -2.12, "lower_mark_eV": -4.1, "upper_mark_eV": -1.0}}, "states_at_the_fermi_level_per_eV_per_atom": 0.62, "mean_states_per_eV_per_atom_in_ranges_from_the_fermi_level": {"−1.5 to 0 eV": 0.81, "−0.3 to 0 eV": 0.64, "0 to 0.3 eV": 0.74, "0 to 1.5 eV": 1.06}, "shares_at_the_fermi_level_percent": {"Mn 3d": 71, "Fe 3d": 5, "Co 3d": 3, "the rest": 20}, "states_at_the_fermi_level_per_eV_per_atom_of_its_element": {"Mn 3d": 0.5, "Fe 3d": 0.53, "Co 3d": 0.33}}, "ground_state": {"method": "r²SCAN", "program": "our DFT code", "energy_above_hull_meV_per_atom": 59, "magnetic_order": "ferrimagnetic"}, "notes_on_the_results": {"notes": ["Within 1.5 eV of the Fermi level the density of states, per eV and atom and averaged over about 0.1 eV, is highest (1.44) at +0.65 eV. Within 1.5 eV of the Fermi level it is lowest (0.58) at −0.50 eV.", "The remaining notes are on the crystal's structure and ground state.", "The crystal's relaxation began in space group Cmmm with 16 atoms in the primitive cell, and ended within 0.03 Å of the higher symmetry of space group P4/mmm.", "Another structure of this formula, one from Alexandria in space group Cmmm, lies 17 meV per atom below the crystal."]}, "run_times": {"this_property": ["Our DFT code, r²SCAN single point with density of states (16 atoms, 245 k-points, 1,296-point k-mesh for the density of states, spin-polarised): 1.8 min on 16 vCPUs (AMD EPYC)."]}}